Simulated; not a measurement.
{"formula": "Ca3Au5", "space_group": "P-62m", "property": "Bader charges", "method": {"name": "r²SCAN, with Bader's analysis of the density", "program": "our DFT code", "known_error": "In our tests on over 100 crystals, our DFT code's and VASP's mean charges of an element differed by 0.01 e in the median, and by about 0.3 e at most, in perchlorates, where our DFT code's match a calculation with all the electrons."}, "notes": ["Sites are numbered by element in the order of the structure's list, and are given only where an element's atoms differ by 0.05 e or more.", "A Bader charge is not an oxidation state: in a salt it's usually smaller, and in an alloy it also counts how the atoms share the space.", "Our own script averages the atoms' charges, and gives any maximum of the density on a bond between two like atoms of a non-metal or metalloid to those atoms.", "Electrons between the atoms, as in an electride, count as an atom's unless the density has a maximum there.", "The values leave out spin–orbit coupling."], "structure": {"cell": {"a": 7.27, "c": 3.979}, "sites": [["Ca", "3f", 0.3752, 0, 0], ["Au", "2d", "1/3", "2/3", 0.5], ["Au", "3g", 0.7677, 0, 0.5]], "relaxed_in": "r²SCAN", "starting_structure": "a calculated one, made by putting other elements into a structure from the Materials Project or the Crystallography Open Database and relaxing it with the learned potential PET-OMat"}, "values": {"mean_charges_e": {"Ca": 1.44, "Au": -0.87}, "charges_of_unlike_sites_e": {"Au1": -1.02, "Au2": -0.76}, "mean_basin_volumes_Å3": {"Ca": 13.4, "Au": 28.4}}, "ground_state": {"method": "r²SCAN", "program": "our DFT code", "energy_above_hull_meV_per_atom": 0, "magnetic_order": "none"}, "run_times": {"this_property": ["Our DFT code, r²SCAN single point with Bader charges (8 atoms, 637 k-points): 29 s on 4 vCPUs (AMD EPYC)."]}}